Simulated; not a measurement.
{"series": "On surfaces of AlF₃, Zn(CH₃)₂ hands one CH₃ to a metal atom, and leaves with one of the surface's halogen atoms", "what_changes": "the face or the site", "about": "These values are gathered from the members' own records, and the series may have further members that aren't given here. A pair of members is compared in the methods that have both. The methods disagree on it if two put it in opposite orders, each by more than any stated margin, and it's otherwise too close to tell if one is within that margin. Signs are counted likewise. A percentage is null where the mean size is within the margin. Agreement between methods doesn't show that they're right.", "quantities": [{"quantity": "the largest rise on the whole way from the reactants to the products, any desorption included, in eV", "methods_and_checks": ["A model of a step in thermal atomic layer etching. Materials and reagents are varied systematically, so this pair needn't be a known or workable etch. A star marks what is bound to the surface. Each gas is the one written molecule, though some would condense or form dimers, as those of Al and Ga do strongly. Plane-wave PAW DFT on slabs in the DFT code, with no zero-point terms. A learned potential proposed the structures, r²SCAN+rVV10 converged them, and any other method is a single point on those. This sort missed our check against the temperatures at which chlorosilanes begin to exchange Cl for F on fluoride powders, which tests only an order. Over 14 cases, the path's highest point over the free reagent in r²SCAN+rVV10 put 16 of 22 like pairs (73%) in the measured order, where the mark was 75% and chance gives 50%. No other reagent or sort of surface was tested. Si(CH₃)₄, which doesn't react, lay above SiCl₄ on 5 of the 5 fluorides that have both values, where the mark was 5 of 6. No single step's measured barrier was found. RPBE has no dispersion term, so can put a state that dispersion binds, as it does a large adsorbed molecule, far too high. The methods' agreement is therefore also counted without it. A search with twice the effort and another seed led DFT to a highest saddle or a product over 0.1 eV lower in 8 of 28 repeated cases (by up to 1.19 eV), and to another sort of outcome in 3. On bare oxides alone, it found a lower one in 4 of 7. "], "members": [{"member": "α-AlF₃(01-12) at its fivefold site", "note": "F* + Zn(CH₃)₂ → CH₃* + ZnF(CH₃). Zn goes to a terminal F that isn't bonded to that Al atom. No saddle was found on its path.", "r²SCAN+rVV10": 2.87, "HSE06-D3(BJ)": 2.75, "rev-vdW-DF2": 2.45, "RPBE": 1.82, "ωB97M-V": 2.75}, {"member": "α-AlF₃(01-12) at its sixfold site", "note": "F* + Zn(CH₃)₂ → CH₃* + ZnF(CH₃). Zn goes to a terminal F of the same Al atom. The Zn–F bond is already made at the path's start, and its forming may have a barrier. In r²SCAN+rVV10 another proposed path, which wasn't followed, has a saddle 0.9 eV lower. Its path's highest saddle is another motion's. In r²SCAN+rVV10 it is the leaving molecule's desorption (with any later settling of the surface), after the exchange, from the most strongly bound state that a separate search found, into which no path was calculated. Along the path alone it's 2.17 eV. Its own record lists a doubt.", "r²SCAN+rVV10": 2.62, "HSE06-D3(BJ)": 2.41, "rev-vdW-DF2": 2.14, "RPBE": 2.0, "ωB97M-V": 2.54}, {"member": "α-AlF₃(01-12) with one added AlF₃ unit", "note": "F* + Zn(CH₃)₂ → CH₃* + ZnF(CH₃). Zn goes to a terminal F of the same Al atom. In r²SCAN+rVV10 this path's own products lie 0.3 eV above the saddle. In r²SCAN+rVV10 it is the leaving molecule's desorption (with any later settling of the surface), after the exchange, from the most strongly bound state that a separate search found, into which no path was calculated. Along the path alone it's 1.76 eV.", "r²SCAN+rVV10": 2.49, "HSE06-D3(BJ)": 2.33, "rev-vdW-DF2": 2.06, "RPBE": 1.3, "ωB97M-V": 2.42}], "agreement": {"margin": 0.03, "all methods but RPBE": {"on_each_member's_sign": {"agree": 3, "disagree": 0}, "on_each_pair's_order": {"agree": 3, "disagree": 0}}, "all methods": {"on_each_member's_sign": {"agree": 3, "disagree": 0}, "on_each_pair's_order": {"agree": 2, "disagree": 1}}, "HSE06-D3(BJ) against r²SCAN+rVV10": {"on_each_member's_sign": {"agree": 3, "disagree": 0}, "on_each_pair's_order": {"agree": 3, "disagree": 0}, "mean_difference": -0.163, "mean_absolute_difference_as_percent_of_the_mean_size": 6.1, "mean_absolute_difference_in_changes_between_members_as_percent_of_their_mean_size": 23.7}, "rev-vdW-DF2 against r²SCAN+rVV10": {"on_each_member's_sign": {"agree": 3, "disagree": 0}, "on_each_pair's_order": {"agree": 3, "disagree": 0}, "mean_difference": -0.443, "mean_absolute_difference_as_percent_of_the_mean_size": 16.7, "mean_absolute_difference_in_changes_between_members_as_percent_of_their_mean_size": 15.8}, "ωB97M-V against r²SCAN+rVV10": {"on_each_member's_sign": {"agree": 3, "disagree": 0}, "on_each_pair's_order": {"agree": 3, "disagree": 0}, "mean_difference": -0.09, "mean_absolute_difference_as_percent_of_the_mean_size": 3.4, "mean_absolute_difference_in_changes_between_members_as_percent_of_their_mean_size": 13.2}, "RPBE against r²SCAN+rVV10": {"on_each_member's_sign": {"agree": 3, "disagree": 0}, "on_each_pair's_order": {"agree": 2, "disagree": 1}, "mean_difference": -0.953, "mean_absolute_difference_as_percent_of_the_mean_size": 35.8, "mean_absolute_difference_in_changes_between_members_as_percent_of_their_mean_size": 150.0}}}, {"quantity": "the adsorption energy, in eV", "methods_and_checks": ["A model of a step in thermal atomic layer etching. Materials and reagents are varied systematically, so this pair needn't be a known or workable etch. A star marks what is bound to the surface. Each gas is the one written molecule, though some would condense or form dimers, as those of Al and Ga do strongly. Plane-wave PAW DFT on slabs in the DFT code, with no zero-point terms. A learned potential proposed the structures, r²SCAN+rVV10 converged them, and any other method is a single point on those. This sort missed our check against the temperatures at which chlorosilanes begin to exchange Cl for F on fluoride powders, which tests only an order. Over 14 cases, the path's highest point over the free reagent in r²SCAN+rVV10 put 16 of 22 like pairs (73%) in the measured order, where the mark was 75% and chance gives 50%. No other reagent or sort of surface was tested. Si(CH₃)₄, which doesn't react, lay above SiCl₄ on 5 of the 5 fluorides that have both values, where the mark was 5 of 6. No single step's measured barrier was found. RPBE has no dispersion term, so can put a state that dispersion binds, as it does a large adsorbed molecule, far too high. The methods' agreement is therefore also counted without it. A search with twice the effort and another seed led DFT to a highest saddle or a product over 0.1 eV lower in 8 of 28 repeated cases (by up to 1.19 eV), and to another sort of outcome in 3. On bare oxides alone, it found a lower one in 4 of 7. "], "members": [{"member": "α-AlF₃(01-12) at its fivefold site", "note": "F* + Zn(CH₃)₂ → CH₃* + ZnF(CH₃). The gas is bound as an adduct, by its Zn to the surface's F.", "r²SCAN+rVV10": -1.16, "HSE06-D3(BJ)": -1.06, "rev-vdW-DF2": -0.86, "RPBE": -0.1, "ωB97M-V": -1.09}, {"member": "α-AlF₃(01-12) at its sixfold site", "note": "F* + Zn(CH₃)₂ → CH₃* + ZnF(CH₃). The gas is bound as an adduct, by its Zn to the surface's F. Its own record lists a doubt.", "r²SCAN+rVV10": -1.17, "HSE06-D3(BJ)": -1.07, "rev-vdW-DF2": -0.86, "RPBE": -0.1, "ωB97M-V": -1.09}, {"member": "α-AlF₃(01-12) with one added AlF₃ unit", "note": "F* + Zn(CH₃)₂ → CH₃* + ZnF(CH₃). The gas is bound as an adduct, by its Zn to the surface's F.", "r²SCAN+rVV10": -1.07, "HSE06-D3(BJ)": -0.92, "rev-vdW-DF2": -0.67, "RPBE": 0.36, "ωB97M-V": -0.96}], "agreement": {"margin": 0.03, "all methods but RPBE": {"on_each_member's_sign": {"agree": 3, "disagree": 0}, "on_each_pair's_order": {"agree": 2, "disagree": 0, "too_close_to_tell": 1}}, "all methods": {"on_each_member's_sign": {"agree": 2, "disagree": 1}, "on_each_pair's_order": {"agree": 2, "disagree": 0, "too_close_to_tell": 1}}, "HSE06-D3(BJ) against r²SCAN+rVV10": {"on_each_member's_sign": {"agree": 3, "disagree": 0}, "on_each_pair's_order": {"agree": 2, "disagree": 0, "too_close_to_tell": 1}, "mean_difference": 0.117, "mean_absolute_difference_as_percent_of_the_mean_size": 10.3, "mean_absolute_difference_in_changes_between_members_as_percent_of_their_mean_size": 50.0}, "rev-vdW-DF2 against r²SCAN+rVV10": {"on_each_member's_sign": {"agree": 3, "disagree": 0}, "on_each_pair's_order": {"agree": 2, "disagree": 0, "too_close_to_tell": 1}, "mean_difference": 0.337, "mean_absolute_difference_as_percent_of_the_mean_size": 29.7, "mean_absolute_difference_in_changes_between_members_as_percent_of_their_mean_size": 100.0}, "ωB97M-V against r²SCAN+rVV10": {"on_each_member's_sign": {"agree": 3, "disagree": 0}, "on_each_pair's_order": {"agree": 2, "disagree": 0, "too_close_to_tell": 1}, "mean_difference": 0.0867, "mean_absolute_difference_as_percent_of_the_mean_size": 7.6, "mean_absolute_difference_in_changes_between_members_as_percent_of_their_mean_size": 40.0}, "RPBE against r²SCAN+rVV10": {"on_each_member's_sign": {"agree": 2, "disagree": 1}, "on_each_pair's_order": {"agree": 2, "disagree": 0, "too_close_to_tell": 1}, "mean_difference": 1.19, "mean_absolute_difference_as_percent_of_the_mean_size": 104.7, "mean_absolute_difference_in_changes_between_members_as_percent_of_their_mean_size": 370.0}}}, {"quantity": "the reaction energy, in eV", "methods_and_checks": ["A model of a step in thermal atomic layer etching. Materials and reagents are varied systematically, so this pair needn't be a known or workable etch. A star marks what is bound to the surface. Each gas is the one written molecule, though some would condense or form dimers, as those of Al and Ga do strongly. Plane-wave PAW DFT on slabs in the DFT code, with no zero-point terms. A learned potential proposed the structures, r²SCAN+rVV10 converged them, and any other method is a single point on those. This sort missed our check against the temperatures at which chlorosilanes begin to exchange Cl for F on fluoride powders, which tests only an order. Over 14 cases, the path's highest point over the free reagent in r²SCAN+rVV10 put 16 of 22 like pairs (73%) in the measured order, where the mark was 75% and chance gives 50%. No other reagent or sort of surface was tested. Si(CH₃)₄, which doesn't react, lay above SiCl₄ on 5 of the 5 fluorides that have both values, where the mark was 5 of 6. No single step's measured barrier was found. RPBE has no dispersion term, so can put a state that dispersion binds, as it does a large adsorbed molecule, far too high. The methods' agreement is therefore also counted without it. A search with twice the effort and another seed led DFT to a highest saddle or a product over 0.1 eV lower in 8 of 28 repeated cases (by up to 1.19 eV), and to another sort of outcome in 3. On bare oxides alone, it found a lower one in 4 of 7. "], "members": [{"member": "α-AlF₃(01-12) at its fivefold site", "note": "F* + Zn(CH₃)₂ → CH₃* + ZnF(CH₃).", "r²SCAN+rVV10": 1.71, "HSE06-D3(BJ)": 1.69, "rev-vdW-DF2": 1.59, "RPBE": 1.72, "ωB97M-V": 1.67}, {"member": "α-AlF₃(01-12) at its sixfold site", "note": "F* + Zn(CH₃)₂ → CH₃* + ZnF(CH₃). Its own record lists a doubt.", "r²SCAN+rVV10": 0.99, "HSE06-D3(BJ)": 0.93, "rev-vdW-DF2": 0.88, "RPBE": 0.93, "ωB97M-V": 0.96}, {"member": "α-AlF₃(01-12) with one added AlF₃ unit", "note": "F* + Zn(CH₃)₂ → CH₃* + ZnF(CH₃).", "r²SCAN+rVV10": 0.69, "HSE06-D3(BJ)": 0.64, "rev-vdW-DF2": 0.59, "RPBE": 0.58, "ωB97M-V": 0.66}], "agreement": {"margin": 0.03, "all methods but RPBE": {"on_each_member's_sign": {"agree": 3, "disagree": 0}, "on_each_pair's_order": {"agree": 3, "disagree": 0}}, "all methods": {"on_each_member's_sign": {"agree": 3, "disagree": 0}, "on_each_pair's_order": {"agree": 3, "disagree": 0}}, "HSE06-D3(BJ) against r²SCAN+rVV10": {"on_each_member's_sign": {"agree": 3, "disagree": 0}, "on_each_pair's_order": {"agree": 3, "disagree": 0}, "mean_difference": -0.0433, "mean_absolute_difference_as_percent_of_the_mean_size": 3.8, "mean_absolute_difference_in_changes_between_members_as_percent_of_their_mean_size": 3.9}, "rev-vdW-DF2 against r²SCAN+rVV10": {"on_each_member's_sign": {"agree": 3, "disagree": 0}, "on_each_pair's_order": {"agree": 3, "disagree": 0}, "mean_difference": -0.11, "mean_absolute_difference_as_percent_of_the_mean_size": 9.7, "mean_absolute_difference_in_changes_between_members_as_percent_of_their_mean_size": 2.0}, "ωB97M-V against r²SCAN+rVV10": {"on_each_member's_sign": {"agree": 3, "disagree": 0}, "on_each_pair's_order": {"agree": 3, "disagree": 0}, "mean_difference": -0.0333, "mean_absolute_difference_as_percent_of_the_mean_size": 2.9, "mean_absolute_difference_in_changes_between_members_as_percent_of_their_mean_size": 1.0}, "RPBE against r²SCAN+rVV10": {"on_each_member's_sign": {"agree": 3, "disagree": 0}, "on_each_pair's_order": {"agree": 3, "disagree": 0}, "mean_difference": -0.0533, "mean_absolute_difference_as_percent_of_the_mean_size": 5.3, "mean_absolute_difference_in_changes_between_members_as_percent_of_their_mean_size": 11.8}}}]}